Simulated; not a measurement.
{"material": "amorphous SiO₂/largely crystalline HfO₂ with an oxide layer of 50% Gd and 50% Ho", "family": "dipole layers between amorphous silica and largely crystalline hafnia", "design": {"dopant": "Ho", "codopant": "Gd", "share": 50}, "added_cations_1e14_per_cm2": {"Gd": 3.63, "Ho": 3.63}, "method": "Learned potentials made this structure. NEP89 quenched the two films, and PET-MAD relaxed them, and then, with every mass set to 25 u, melted the middle of the stack at 5000 K, held it at 3200 K for 4.5 ps, cooled it to 1400 K in 9 ps and then to 100 K, and relaxed it. r²SCAN in VASP at 420 eV (PAW, Γ point, dipole correction) then relaxed it for up to 12 steps, towards 0.12 eV/Å. Atoms tagged 0 stayed where the potentials put them, and those tagged 2 moved as one body. A threshold shift is the vacuum step of a blank, which is the same stack with a layer of HfO₂, less this stack's. The learned potential is poor for open 4f shells, so it melted Y in place of Gd, and only the DFT relaxation tells the two apart. There Gd is trivalent, with its 4f electrons held in the core, so their levels are left out of the gap. The learned potential is poor for open 4f shells, so it melted Y in place of Ho, and only the DFT relaxation tells the two apart. There Ho is trivalent, with its 4f electrons held in the core, so their levels are left out of the gap. Our DFT code has no PAW file of Eu, Gd or Yb with 4f in the core, so VASP calculated these cells. The undoped ones are our DFT code's.", "check_against_measurements": "This method missed its check: for six elements, differences between mean shifts were 0.32 V off, where 0.25 was allowed and predicting no change gives 0.44. That supports a large change's direction, and not its size. The other quantities are unchecked. Measured with Gd alone, in other stacks: about −0.35 V from a cap of unknown dose, though +0.11 V without the gate's silicon overlayer (Caraveo-Frescas et al., Applied Physics Letters, 2012). No measured shift was compared for Ho.", "limits": "There is no silicon channel, gate metal or fixed charge, and the layer was put at the interface by hand. The potentials have no explicit long-range electrostatics. PET-MAD's energies favour large dipoles more than r²SCAN's do, so it probably exaggerates differences between layers. The slab's free faces can set its gap. The melt's height is fixed by an assumed volume for each oxide, which the added thickness mostly repeats.", "note": "This is one small glass. Its step scatters from glass to glass by 0.6 to 1.2 V, depending on the layer, so only the mean of many is a prediction. A state's shares are of its weight inside VASP's PAW spheres, and another division would give other shares.", "caution": "Some of these results are doubtful; see the notes after them.", "zero_of_the_shifts": "The blank only adds HfO₂ to HfO₂, which should shift nothing, yet its vacuum step lies 0.26 ± 0.05 V from that of the stack with no layer, for an unknown cause. So the zero of these shifts is unsure by about that much, and those from the blank were mostly more negative than the measured ones.", "threshold_shift_of_all_cells_V": {"mean": -0.358, "standard_error": 0.07, "cells": 127, "mean_from_the_stack_with_no_layer": -0.099}, "r2SCAN": {"vacuum_step_hafnia_less_silica_eV": -1.17, "slab_gap_eV": 3.973, "highest_filled_state_shares": {"Si": 0.01, "O": 0.97, "Hf": 0.0, "Gd": 0.01, "Ho": 0.0}, "lowest_empty_state_shares": {"Si": 0.0, "O": 0.18, "Hf": 0.73, "Gd": 0.03, "Ho": 0.06}, "threshold_shift_V": -0.743, "largest_force_left_eV_per_angstrom": 0.11, "dopants": {"Gd": {"effective_coordination_number": 5.5, "oxygen_bond_angstrom": 2.301, "share_of_its_oxygens_on_Si": 0.54, "share_of_its_oxygens_on_Hf": 0.5}, "Ho": {"effective_coordination_number": 5.39, "oxygen_bond_angstrom": 2.238, "share_of_its_oxygens_on_Si": 0.64, "share_of_its_oxygens_on_Hf": 0.41}}, "Si_O_Si_bridges": 39, "oxygens_on_one_Si": 18, "O_O_bonds": 0}, "structure_from_the_learned_potentials": {"cell_angstrom": [10.5, 10.5, 29.0], "elements": "Si Si O O O O Si Si O Si Si Si O O Si O O O O O Si Si Si O Si Si O O Si Si O Si O O O O O Si Si O O O O O O O O O O O Si O Si O O O Si O O O Si O O O O O O O O Si Si O O O O O O O O Hf Hf O Hf Hf O O Hf O O Hf Hf O O O Hf O O O O O O O Hf O O Hf Hf Hf Hf O O Hf Hf O O O Hf Hf O O O O O O Hf O O Hf Hf O O O O Hf O O Hf O O O Hf O Hf O O Gd Gd O Gd Ho Gd O O O Ho O O O Ho O O O Ho O", "tags": "01010001011101111101010101100000111011110001101110110101101000011001101012222211222222211221121212121111111222211221222111212212121221111122111111111111111111111111", "positions_angstrom": [[0.085, 1.847, 6.138], [10.033, 8.94, 11.401], [5.733, 1.923, 8.801], [1.765, 3.856, 11.412], [9.48, 2.924, 5.507], [9.494, 8.159, 6.078], [8.336, 3.964, 6.134], [3.139, 9.1, 15.661], [6.788, 7.422, 5.848], [3.182, 3.18, 11.118], [6.848, 2.06, 9.984], [4.53, 0.738, 11.547], [6.843, 3.628, 5.559], [4.372, 9.896, 10.687], [5.493, 8.777, 10.424], [4.114, 3.541, 12.381], [2.333, 0.018, 15.516], [10.448, 4.288, 14.187], [8.656, 5.58, 6.029], [7.002, 6.661, 13.4], [0.212, 9.227, 6.429], [0.848, 7.837, 8.966], [4.4, 2.756, 8.406], [8.387, 5.95, 15.455], [8.275, 7.118, 6.51], [7.936, 8.154, 9.468], [0.235, 10.074, 12.243], [4.267, 8.167, 5.067], [3.259, 9.254, 5.817], [3.869, 7.798, 8.185], [1.657, 8.867, 5.706], [5.261, 3.991, 5.82], [3.776, 3.228, 15.037], [7.606, 7.0, 10.588], [1.757, 6.228, 12.782], [4.216, 2.88, 5.195], [6.042, 1.353, 11.272], [8.78, 3.784, 11.236], [7.471, 7.521, 12.13], [3.719, 3.533, 9.632], [1.594, 2.156, 5.589], [10.28, 0.24, 5.942], [2.362, 7.375, 8.613], [4.681, 7.665, 9.588], [4.697, 9.239, 15.851], [8.092, 7.309, 8.13], [8.273, 1.611, 9.304], [3.15, 1.519, 11.08], [9.174, 5.224, 11.747], [3.715, 9.208, 7.387], [6.884, 5.961, 14.859], [9.108, 9.126, 10.055], [5.203, 6.975, 5.746], [8.956, 8.181, 12.457], [8.313, 3.641, 7.714], [9.085, 2.677, 12.408], [10.02, 2.797, 13.753], [0.012, 2.103, 7.74], [0.797, 8.107, 10.661], [4.516, 6.73, 7.186], [3.172, 1.799, 5.866], [5.078, 5.465, 5.12], [3.427, 1.845, 7.477], [0.022, 6.485, 8.934], [9.818, 3.57, 9.923], [3.462, 0.288, 5.31], [4.916, 3.97, 7.432], [4.309, 0.632, 13.135], [6.682, 9.203, 9.395], [9.313, 2.744, 8.608], [1.892, 6.937, 14.212], [0.502, 9.185, 8.048], [5.394, 0.234, 18.341], [4.355, 4.293, 22.12], [1.879, 2.537, 23.878], [4.688, 6.042, 23.932], [9.938, 2.535, 23.933], [1.879, 6.04, 23.879], [2.389, 8.427, 16.964], [7.624, 4.24, 19.484], [3.245, 9.539, 22.405], [7.128, 9.541, 23.877], [5.833, 7.788, 23.507], [0.581, 4.284, 23.508], [4.355, 0.79, 22.121], [1.828, 7.79, 21.92], [0.58, 7.786, 23.507], [6.429, 1.56, 15.794], [2.134, 4.494, 19.085], [0.584, 0.785, 23.508], [8.496, 9.538, 22.405], [9.569, 4.4, 18.622], [3.677, 6.151, 20.349], [9.608, 0.787, 22.12], [1.794, 2.673, 18.165], [7.078, 7.786, 21.92], [9.131, 2.302, 15.025], [1.879, 9.538, 23.878], [8.893, 9.664, 20.253], [7.129, 6.041, 23.88], [5.898, 2.897, 19.638], [10.457, 1.19, 17.702], [4.248, 4.193, 19.703], [4.15, 3.422, 17.805], [3.355, 2.462, 20.303], [9.357, 7.79, 19.496], [0.384, 4.576, 20.102], [3.244, 6.042, 22.406], [5.83, 0.788, 23.508], [4.687, 9.538, 23.932], [7.126, 2.538, 23.877], [1.103, 10.091, 17.251], [5.998, 8.484, 17.124], [9.938, 6.036, 23.93], [1.828, 4.289, 21.922], [2.701, 8.397, 14.212], [8.494, 2.536, 22.406], [8.495, 6.036, 22.405], [4.685, 2.542, 23.933], [4.58, 7.712, 18.431], [7.939, 1.114, 18.163], [5.941, 6.72, 16.002], [9.605, 4.284, 22.121], [8.506, 2.597, 20.344], [3.245, 2.541, 22.405], [7.078, 0.788, 21.921], [0.563, 2.475, 19.797], [5.83, 4.29, 23.509], [6.173, 2.077, 17.701], [7.075, 4.29, 21.922], [5.932, 5.457, 19.496], [1.828, 0.791, 21.92], [9.606, 7.787, 22.118], [5.631, 7.305, 20.061], [7.302, 3.797, 17.527], [0.578, 9.114, 18.917], [4.028, 0.633, 19.657], [0.521, 6.572, 19.884], [4.356, 7.79, 22.119], [9.938, 9.536, 23.932], [9.465, 1.037, 19.539], [8.472, 6.026, 20.323], [9.336, 7.799, 15.779], [3.482, 9.377, 20.302], [6.147, 4.536, 14.739], [2.331, 7.703, 19.255], [0.582, 5.654, 10.914], [0.466, 7.174, 14.899], [9.514, 4.17, 16.372], [8.498, 0.573, 16.126], [5.421, 2.514, 13.987], [7.259, 3.49, 10.69], [1.078, 3.513, 16.615], [7.104, 8.035, 18.906], [2.166, 4.065, 13.778], [2.787, 5.888, 15.097], [9.524, 7.292, 17.601], [7.632, 8.983, 16.026], [1.982, 0.209, 13.296], [6.163, 8.51, 11.894], [10.187, 9.66, 15.891], [2.604, 0.766, 18.254], [4.386, 4.919, 16.16], [0.964, 2.043, 13.601]]}, "structure_after_r2SCAN": {"cell_angstrom": [10.5, 10.5, 29.0], "elements": "Si Si O O O O Si Si O Si Si Si O O Si O O O O O Si Si Si O Si Si O O Si Si O Si O O O O O Si Si O O O O O O O O O O O Si O Si O O O Si O O O Si O O O O O O O O Si Si O O O O O O O O Hf Hf O Hf Hf O O Hf O O Hf Hf O O O Hf O O O O O O O Hf O O Hf Hf Hf Hf O O Hf Hf O O O Hf Hf O O O O O O Hf O O Hf Hf O O O O Hf O O Hf O O O Hf O Hf O O Gd Gd O Gd Ho Gd O O O Ho O O O Ho O O O Ho O", "tags": "01010001011101111101010101100000111011110001101110110101101000011001101012222211222222211221121212121111111222211221222111212212121221111122111111111111111111111111", "positions_angstrom": [[0.085, 1.847, 6.138], [10.048, 9.024, 11.369], [5.733, 1.923, 8.801], [1.777, 3.854, 11.436], [9.48, 2.924, 5.507], [9.494, 8.159, 6.078], [8.336, 3.964, 6.134], [3.378, 9.251, 15.498], [6.788, 7.422, 5.848], [3.188, 3.186, 11.133], [6.864, 2.063, 9.963], [4.575, 0.747, 11.546], [6.843, 3.628, 5.559], [4.377, 9.945, 10.636], [5.503, 8.828, 10.375], [4.154, 3.553, 12.366], [2.546, 0.155, 15.344], [10.588, 4.407, 13.988], [8.656, 5.58, 6.029], [6.986, 6.733, 13.316], [0.212, 9.227, 6.429], [0.857, 7.848, 8.969], [4.4, 2.756, 8.406], [8.574, 6.151, 15.281], [8.275, 7.118, 6.51], [7.945, 8.202, 9.434], [0.26, 10.164, 12.196], [4.267, 8.167, 5.067], [3.259, 9.254, 5.817], [3.869, 7.798, 8.185], [1.657, 8.867, 5.706], [5.261, 3.991, 5.82], [3.951, 3.321, 15.009], [7.615, 7.07, 10.569], [2.01, 6.277, 12.694], [4.216, 2.88, 5.195], [6.082, 1.357, 11.256], [8.783, 3.815, 11.2], [7.49, 7.62, 12.094], [3.716, 3.506, 9.64], [1.594, 2.156, 5.589], [10.28, 0.24, 5.942], [2.362, 7.375, 8.613], [4.685, 7.685, 9.589], [4.938, 9.395, 15.698], [8.092, 7.309, 8.13], [8.284, 1.601, 9.291], [3.152, 1.518, 11.144], [9.133, 5.262, 11.717], [3.715, 9.208, 7.387], [7.042, 6.056, 14.78], [9.102, 9.185, 10.036], [5.203, 6.975, 5.746], [8.981, 8.267, 12.441], [8.313, 3.641, 7.714], [9.154, 2.704, 12.352], [10.143, 2.895, 13.647], [0.012, 2.103, 7.74], [0.797, 8.169, 10.65], [4.516, 6.73, 7.186], [3.172, 1.799, 5.866], [5.078, 5.465, 5.12], [3.427, 1.845, 7.477], [0.018, 6.502, 8.965], [9.822, 3.588, 9.901], [3.462, 0.288, 5.31], [4.916, 3.97, 7.432], [4.394, 0.637, 13.132], [6.678, 9.236, 9.32], [9.313, 2.744, 8.608], [2.134, 7.033, 14.099], [0.502, 9.185, 8.048], [5.612, 0.471, 18.276], [4.645, 4.523, 21.93], [2.168, 2.768, 23.688], [4.978, 6.273, 23.742], [10.227, 2.766, 23.742], [2.169, 6.27, 23.688], [2.639, 8.608, 16.822], [7.92, 4.464, 19.324], [3.535, 9.77, 22.215], [7.417, 9.771, 23.686], [6.122, 8.019, 23.316], [0.871, 4.515, 23.317], [4.645, 1.021, 21.931], [2.117, 8.02, 21.729], [0.87, 8.016, 23.316], [6.65, 1.661, 15.747], [2.454, 4.725, 18.843], [0.873, 1.016, 23.318], [8.786, 9.769, 22.215], [9.857, 4.668, 18.512], [4.011, 6.334, 20.188], [9.897, 1.017, 21.93], [2.115, 2.895, 17.919], [7.368, 8.016, 21.729], [9.296, 2.459, 14.963], [2.168, 9.768, 23.688], [9.181, 9.87, 20.089], [7.419, 6.272, 23.689], [6.214, 3.154, 19.522], [10.666, 1.356, 17.502], [4.561, 4.409, 19.544], [4.444, 3.525, 17.68], [3.627, 2.704, 20.14], [9.624, 8.0, 19.293], [0.749, 4.759, 19.916], [3.534, 6.272, 22.215], [6.12, 1.019, 23.317], [4.977, 9.769, 23.742], [7.415, 2.768, 23.687], [1.331, 10.276, 17.068], [6.24, 8.619, 16.94], [10.228, 6.267, 23.74], [2.117, 4.519, 21.732], [2.931, 8.494, 14.083], [8.784, 2.766, 22.216], [8.785, 6.267, 22.214], [4.975, 2.772, 23.743], [4.897, 7.998, 18.361], [8.186, 1.244, 18.075], [6.123, 6.825, 15.936], [9.895, 4.515, 21.931], [8.832, 2.819, 20.166], [3.535, 2.771, 22.215], [7.367, 1.018, 21.73], [0.876, 2.7, 19.532], [6.12, 4.52, 23.318], [6.449, 2.241, 17.634], [7.365, 4.521, 21.732], [6.203, 5.65, 19.139], [2.118, 1.021, 21.73], [9.896, 8.018, 21.928], [6.051, 7.462, 19.865], [7.645, 3.914, 17.396], [0.803, 9.3, 18.718], [4.186, 0.855, 19.496], [0.743, 6.751, 19.763], [4.646, 8.021, 21.928], [10.227, 9.767, 23.742], [9.746, 1.236, 19.367], [8.605, 6.316, 20.144], [9.571, 7.978, 15.602], [3.644, 9.63, 20.148], [6.342, 4.606, 14.71], [2.609, 7.903, 19.124], [0.614, 5.686, 10.979], [0.684, 7.3, 14.734], [9.715, 4.372, 16.243], [8.722, 0.722, 16.047], [5.576, 2.529, 13.946], [7.266, 3.498, 10.661], [1.361, 3.711, 16.376], [7.429, 8.253, 18.685], [2.304, 4.132, 13.796], [2.992, 5.988, 15.025], [9.798, 7.448, 17.409], [7.869, 9.133, 15.87], [2.045, 0.309, 13.168], [6.208, 8.635, 11.843], [10.415, 9.824, 15.712], [2.813, 0.969, 18.053], [4.582, 5.019, 16.054], [1.078, 2.114, 13.554]]}, "notes_on_the_results": {"known_limit": "Where our DFT code holds a lanthanide's 4f shell in the core, it uses pslibrary's PAW files with an added f projector. That projector was set by agreement with VASP, so a repeat in VASP isn't wholly independent. "}, "run_times": ["melt and quench of 2 cells with the learned potential PET-MAD, 64 runs (164 atoms): 2,110 to 5,670 s each on 4 vCPUs (AMD EPYC, Intel Xeon).", "r²SCAN relaxation in VASP, 128 runs (164 atoms): 1,532 to 10,243 s each on 16 vCPUs (AMD EPYC, Intel Xeon).", "HSE06 single point in VASP, 4 runs (164 atoms): 1,679 to 2,540 s each on 16 vCPUs (AMD EPYC, Intel Xeon)."]}